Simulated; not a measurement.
{"material": "amorphous SiO₂/largely crystalline HfO₂ with an oxide layer of 75% Ag and 25% Sr", "family": "dipole layers between amorphous silica and largely crystalline hafnia", "design": {"dopant": "Ag", "codopant": "Sr", "share": 25}, "added_cations_1e14_per_cm2": {"Ag": 5.44, "Sr": 1.81}, "method": "Learned potentials made this structure. NEP89 quenched the two films, and PET-MAD relaxed them, and then, with every mass set to 25 u, melted the middle of the stack at 5000 K, held it at 3200 K for 4.5 ps, cooled it to 1400 K in 9 ps and then to 100 K, and relaxed it. r²SCAN at 500 eV (PAW, Γ point, dipole correction) then relaxed it for up to 12 steps, towards 0.12 eV/Å. Atoms tagged 0 stayed where the potentials put them, and those tagged 2 moved as one body. The undoped stacks' and crystalline oxides' values were calculated beforehand in the DFT code, with the same PAW files. A threshold shift is the vacuum step of a blank, which is the same stack with a layer of HfO₂, less this stack's.", "check_against_measurements": "This method missed its check: for six elements, differences between mean shifts were 0.32 V off, where 0.25 was allowed and predicting no change gives 0.44. That supports a large change's direction, and not its size. The other quantities are unchecked. No measured shift was compared for Ag. Measured with Sr alone, in other stacks: the most negative of five caps of unknown dose (Kirsch et al., Applied Physics Letters, 2008), whose shifts were 0.25 to 0.6 V in size (Sivasubramani et al., VLSI Symposium 2007).", "limits": "There is no silicon channel, gate metal or fixed charge, and the layer was put at the interface by hand. The potentials have no explicit long-range electrostatics. PET-MAD's energies favour large dipoles more than r²SCAN's do, so it probably exaggerates differences between layers. The slab's free faces can set its gap. The melt's height is fixed by an assumed volume for each oxide, which the added thickness mostly repeats.", "note": "This is one small glass. Its step scatters from glass to glass by 0.6 to 1.2 V, depending on the layer, so only the mean of many is a prediction. A state's shares are as the DFT code divides it among the atoms, and another division would give other shares.", "zero_of_the_shifts": "The blank only adds HfO₂ to HfO₂, which should shift nothing, yet its vacuum step lies 0.26 ± 0.05 V from that of the stack with no layer, for an unknown cause. So the zero of these shifts is unsure by about that much, and those from the blank were mostly more negative than the measured ones.", "threshold_shift_of_all_cells_V": {"mean": -1.051, "standard_error": 0.075, "cells": 123, "mean_from_the_stack_with_no_layer": -0.787}, "r2SCAN": {"vacuum_step_hafnia_less_silica_eV": 0.806, "slab_gap_eV": 1.757, "highest_filled_state_shares": {"O": 0.5, "Si": 0.0, "Hf": 0.02, "Ag": 0.47, "Sr": 0.0}, "lowest_empty_state_shares": {"O": 0.44, "Si": 0.07, "Hf": 0.01, "Ag": 0.48, "Sr": 0.0}, "threshold_shift_V": -1.823, "largest_force_left_eV_per_angstrom": 0.306, "dopants": {"Ag": {"effective_coordination_number": 2.74, "oxygen_bond_angstrom": 2.258, "share_of_its_oxygens_on_Si": 0.57, "share_of_its_oxygens_on_Hf": 0.43}, "Sr": {"effective_coordination_number": 6.06, "oxygen_bond_angstrom": 2.523, "share_of_its_oxygens_on_Si": 0.36, "share_of_its_oxygens_on_Hf": 0.64}}, "Si_O_Si_bridges": 46, "oxygens_on_one_Si": 4, "O_O_bonds": 0}, "structure_from_the_learned_potentials": {"cell_angstrom": [10.5, 10.5, 29.0], "elements": "O Si O O O Si Si Si Si O O Si O O O O Si O O O O O O Si O Si O O O O O Si O O O O Si O O Si O O Si O Si Si O O O Si Si Si Si O Si Si O Si O O O Si Si O O O O O O O O O O Hf O O O Hf Hf Hf O O O Hf O O O O Hf Hf Hf Hf O Hf Hf O O O O O Hf Hf O O O Hf Hf Hf O O O O O O O Hf O O O O O O O Hf O O Hf Hf Hf O O Hf O O O O Hf O O O O O O Hf Ag Ag O O Sr Ag O Sr O Ag Ag Ag O", "tags": "1001110111111100000110001101011101111010101110000101000111010000011100012222111221212111111121221122212122212222111211122112121221112211221122121111111111111", "positions_angstrom": [[5.148, 9.232, 12.457], [4.524, 10.298, 6.019], [1.972, 4.996, 6.565], [3.328, 0.139, 9.863], [1.647, 5.07, 10.614], [5.52, 0.324, 12.641], [3.104, 3.962, 7.135], [0.322, 5.468, 11.455], [5.521, 8.214, 11.249], [0.852, 8.715, 10.456], [10.128, 4.025, 11.718], [0.919, 9.454, 11.944], [6.054, 0.746, 14.061], [7.375, 2.447, 9.852], [4.598, 0.019, 7.657], [3.506, 0.895, 5.356], [0.924, 6.164, 7.03], [7.426, 4.479, 6.412], [9.435, 8.549, 8.729], [0.639, 6.143, 12.898], [6.924, 7.405, 11.651], [1.912, 10.171, 6.96], [0.801, 6.593, 8.599], [9.848, 1.529, 6.363], [1.958, 8.488, 12.802], [7.056, 5.834, 12.145], [3.828, 8.836, 5.795], [10.036, 9.706, 12.661], [4.62, 3.964, 6.468], [5.667, 5.544, 12.967], [4.061, 4.471, 11.22], [0.003, 7.633, 9.588], [3.237, 8.404, 8.313], [4.199, 1.204, 12.137], [8.226, 5.135, 13.031], [3.169, 6.071, 13.281], [2.981, 1.099, 11.091], [7.57, 10.186, 7.612], [9.449, 3.275, 14.367], [2.565, 8.672, 6.839], [6.659, 0.482, 11.47], [9.697, 3.078, 6.77], [9.023, 3.643, 12.902], [4.387, 7.053, 11.182], [4.279, 5.774, 12.153], [2.15, 1.126, 6.239], [9.974, 0.565, 7.676], [9.91, 5.659, 6.646], [6.497, 2.114, 6.999], [2.902, 4.162, 10.143], [7.138, 0.727, 6.429], [7.86, 1.355, 10.921], [8.919, 4.444, 7.118], [8.658, 4.427, 8.736], [4.135, 9.626, 8.942], [7.336, 4.021, 9.569], [5.379, 8.972, 9.805], [1.85, 7.046, 13.547], [6.092, 4.233, 8.614], [1.632, 0.45, 11.725], [2.488, 2.455, 7.135], [8.942, 10.105, 8.494], [6.124, 3.7, 7.071], [1.508, 7.546, 6.356], [8.492, 1.073, 5.584], [7.1, 4.945, 10.819], [8.85, 0.379, 9.992], [9.895, 6.538, 10.653], [3.309, 4.565, 8.6], [6.03, 0.002, 5.483], [0.724, 1.404, 5.506], [2.534, 2.561, 10.411], [3.5, 2.688, 21.826], [5.25, 3.804, 22.108], [0.003, 5.215, 21.626], [5.243, 5.175, 23.576], [1.731, 6.616, 19.881], [6.99, 0.163, 19.48], [7.009, 5.522, 19.492], [7.003, 1.222, 23.217], [7.001, 10.465, 21.635], [0.057, 9.366, 18.019], [1.749, 10.425, 23.589], [5.304, 2.836, 18.42], [6.998, 7.939, 21.818], [5.273, 9.314, 19.887], [1.732, 1.323, 19.647], [10.435, 1.733, 17.892], [1.717, 8.083, 18.465], [3.468, 0.306, 19.467], [10.498, 5.47, 19.49], [1.706, 2.904, 17.962], [3.488, 5.215, 21.626], [8.693, 2.819, 18.412], [8.754, 3.803, 22.11], [8.747, 5.178, 23.578], [7.013, 4.119, 18.029], [5.277, 4.056, 20.038], [8.756, 10.426, 23.587], [5.251, 10.426, 23.59], [5.248, 9.056, 22.118], [3.505, 5.477, 19.5], [3.497, 10.464, 21.634], [6.992, 1.633, 17.906], [0.003, 2.688, 21.828], [3.494, 6.466, 23.211], [1.751, 3.806, 22.114], [0.005, 0.278, 19.465], [0.002, 10.466, 21.63], [10.496, 7.94, 21.821], [5.254, 2.368, 23.637], [1.743, 7.619, 23.641], [8.729, 4.059, 20.027], [5.218, 6.59, 19.682], [3.536, 1.793, 17.924], [3.502, 1.219, 23.217], [7.002, 6.932, 17.995], [8.798, 6.595, 19.657], [5.0, 7.707, 16.121], [1.753, 2.368, 23.644], [5.248, 7.616, 23.639], [0.132, 6.845, 17.92], [8.729, 1.34, 19.791], [6.995, 6.469, 23.206], [10.132, 4.236, 17.924], [6.993, 5.214, 21.622], [5.232, 8.025, 18.166], [8.748, 9.056, 22.114], [0.002, 1.217, 23.218], [1.698, 7.113, 15.123], [1.755, 9.335, 20.022], [8.813, 8.039, 18.127], [7.004, 2.689, 21.823], [8.744, 7.618, 23.638], [6.972, 9.429, 17.834], [1.765, 4.077, 19.698], [1.746, 9.056, 22.114], [3.496, 7.939, 21.827], [5.256, 1.34, 19.792], [3.347, 6.895, 17.974], [1.747, 5.176, 23.588], [8.752, 2.369, 23.644], [8.681, 9.305, 19.88], [10.496, 6.47, 23.211], [3.19, 8.95, 15.675], [0.179, 2.028, 10.138], [3.388, 9.426, 17.966], [1.796, 3.959, 16.335], [3.627, 5.571, 15.902], [6.463, 10.37, 15.941], [8.951, 7.705, 16.064], [10.344, 5.36, 15.778], [8.451, 2.257, 12.152], [6.953, 7.638, 15.376], [9.474, 8.844, 14.449], [8.56, 1.088, 14.536], [3.972, 4.322, 17.91]]}, "structure_after_r2SCAN": {"cell_angstrom": [10.5, 10.5, 29.0], "elements": "O Si O O O Si Si Si Si O O Si O O O O Si O O O O O O Si O Si O O O O O Si O O O O Si O O Si O O Si O Si Si O O O Si Si Si Si O Si Si O Si O O O Si Si O O O O O O O O O O Hf O O O Hf Hf Hf O O O Hf O O O O Hf Hf Hf Hf O Hf Hf O O O O O Hf Hf O O O Hf Hf Hf O O O O O O O Hf O O O O O O O Hf O O Hf Hf Hf O O Hf O O O O Hf O O O O O O Hf Ag Ag O O Sr Ag O Sr O Ag Ag Ag O", "tags": "1001110111111100000110001101011101111010101110000101000111010000011100012222111221212111111121221122212122212222111211122112121221112211221122121111111111111", "positions_angstrom": [[5.04, 9.231, 12.366], [4.524, 10.298, 6.019], [1.972, 4.996, 6.565], [3.3, 0.143, 9.812], [1.621, 5.062, 10.616], [5.419, 0.313, 12.629], [3.104, 3.962, 7.135], [0.315, 5.489, 11.48], [5.523, 8.211, 11.211], [0.9, 8.711, 10.424], [10.084, 4.067, 11.748], [0.94, 9.445, 11.918], [5.705, 0.671, 14.122], [7.315, 2.458, 9.894], [4.598, 0.019, 7.657], [3.506, 0.895, 5.356], [0.924, 6.164, 7.03], [7.426, 4.479, 6.412], [9.435, 8.549, 8.729], [0.632, 6.176, 12.909], [6.92, 7.423, 11.667], [1.912, 10.171, 6.96], [0.801, 6.593, 8.599], [9.848, 1.529, 6.363], [1.929, 8.502, 12.819], [7.054, 5.84, 12.168], [3.828, 8.836, 5.795], [10.024, 9.784, 12.525], [4.62, 3.964, 6.468], [5.636, 5.527, 12.911], [4.059, 4.455, 11.172], [0.01, 7.639, 9.592], [3.237, 8.404, 8.313], [4.206, 1.267, 12.028], [8.166, 5.07, 13.075], [3.143, 6.09, 13.154], [2.977, 1.122, 11.026], [7.57, 10.186, 7.612], [9.552, 3.218, 14.351], [2.565, 8.672, 6.839], [6.647, 0.472, 11.548], [9.697, 3.078, 6.77], [9.007, 3.609, 12.941], [4.421, 7.028, 11.071], [4.272, 5.777, 12.072], [2.15, 1.126, 6.239], [9.974, 0.565, 7.676], [9.91, 5.659, 6.646], [6.497, 2.114, 6.999], [2.871, 4.157, 10.133], [7.138, 0.727, 6.429], [7.824, 1.342, 10.94], [8.919, 4.444, 7.118], [8.658, 4.427, 8.736], [4.135, 9.626, 8.942], [7.335, 4.03, 9.584], [5.403, 8.992, 9.768], [1.87, 7.065, 13.582], [6.092, 4.233, 8.614], [1.679, 0.43, 11.711], [2.488, 2.455, 7.135], [8.942, 10.105, 8.494], [6.124, 3.7, 7.071], [1.508, 7.546, 6.356], [8.492, 1.073, 5.584], [7.146, 5.004, 10.8], [8.768, 0.36, 9.976], [9.895, 6.56, 10.658], [3.309, 4.565, 8.6], [6.03, 0.002, 5.483], [0.724, 1.404, 5.506], [2.505, 2.563, 10.36], [3.639, 2.513, 21.51], [5.39, 3.63, 21.792], [0.143, 5.04, 21.31], [5.383, 5.001, 23.261], [1.875, 6.469, 19.546], [7.134, -0.006, 19.179], [7.141, 5.34, 19.188], [7.142, 1.047, 22.901], [7.14, 10.29, 21.319], [0.181, 9.196, 17.689], [1.888, 10.251, 23.273], [5.426, 2.647, 18.107], [7.137, 7.764, 21.502], [5.421, 9.148, 19.557], [1.833, 1.174, 19.257], [10.559, 1.516, 17.429], [1.865, 7.908, 18.081], [3.591, 0.12, 19.14], [10.647, 5.313, 19.216], [1.91, 2.783, 17.642], [3.628, 5.041, 21.31], [8.826, 2.671, 18.105], [8.893, 3.629, 21.794], [8.886, 5.004, 23.262], [7.148, 3.936, 17.704], [5.417, 3.887, 19.706], [8.895, 10.251, 23.271], [5.39, 10.252, 23.274], [5.387, 8.882, 21.802], [3.633, 5.313, 19.217], [3.636, 10.289, 21.318], [7.126, 1.445, 17.594], [0.142, 2.514, 21.512], [3.633, 6.292, 22.895], [1.89, 3.631, 21.798], [0.15, 0.075, 19.154], [0.141, 10.291, 21.314], [10.636, 7.765, 21.505], [5.393, 2.194, 23.321], [1.882, 7.444, 23.325], [8.847, 3.893, 19.705], [5.359, 6.417, 19.387], [3.68, 1.574, 17.574], [3.641, 1.044, 22.901], [7.137, 6.733, 17.685], [8.924, 6.422, 19.376], [5.114, 7.574, 15.811], [1.892, 2.194, 23.328], [5.388, 7.441, 23.323], [0.243, 6.666, 17.646], [8.897, 1.177, 19.438], [7.135, 6.294, 22.89], [10.352, 4.015, 17.681], [7.132, 5.04, 21.306], [5.37, 7.844, 17.882], [8.888, 8.882, 21.798], [0.142, 1.043, 22.902], [1.81, 7.039, 15.145], [1.891, 9.171, 19.665], [8.937, 7.869, 17.878], [7.144, 2.515, 21.508], [8.883, 7.444, 23.322], [7.188, 9.239, 17.562], [1.914, 3.918, 19.424], [1.886, 8.882, 21.798], [3.635, 7.765, 21.511], [5.386, 1.17, 19.465], [3.519, 6.71, 17.684], [1.886, 5.002, 23.272], [8.891, 2.194, 23.328], [8.851, 9.144, 19.594], [10.636, 6.296, 22.895], [4.25, 9.615, 15.37], [0.1, 1.96, 10.738], [3.549, 9.249, 17.644], [1.921, 3.759, 15.962], [3.785, 5.441, 15.65], [7.11, 10.373, 15.63], [9.094, 7.57, 15.784], [10.486, 5.272, 15.606], [8.446, 2.252, 12.15], [7.08, 7.517, 15.13], [9.463, 8.891, 14.303], [9.923, 1.052, 15.366], [3.986, 4.085, 17.637]]}, "run_times": ["melt and quench of 2 cells with the learned potential PET-MAD, 64 runs (157 atoms): 2,708 to 5,599 s each on 4 vCPUs (AMD EPYC, Intel Xeon).", "r²SCAN relaxation, 125 runs (157 atoms): 108 to 845 s each on 16 vCPUs (AMD EPYC, Intel Xeon).", "HSE06 single point, 4 runs (157 atoms): 424 to 968 s each on 16 vCPUs (AMD EPYC, Intel Xeon)."]}